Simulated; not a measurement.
{"formula": "In5S8", "space_group": "F-43m", "property": "orbital make-up of the electronic states", "method": {"name": "r²SCAN, with Löwdin's projections of the states", "program": "our DFT code", "known_error": "In our tests on 61 crystals, our DFT code and VASP agreed within 0.05 eV on a centre and 1 point on a share nine times in ten, but another choice of orbitals often changes a share by 10 to 60% of itself, and typically moves a centre by 0.1 eV, or by 0.3 for an early metal's d and 0.7 for a metal's p."}, "notes": ["Our DFT code projects the states on free atoms' orbitals, made orthogonal by Löwdin's method, and our own script averages over energy, so counts and shares are approximate.", "A shell's centre is the mean energy of the middle 80% of its filled states, over all its element's atoms, and its marks are the means around their 10% and 90% points. Its count includes its share of the bonds, so a formally empty shell has one too.", "Energies are from the Fermi level, and states are counted down to −17 eV. A shell may have gaps between its marks, so its centre is a mean and needn't be a level. Weight in a distant band can pull a mark far out, and the centre too.", "Densities of states are of both spins, and are converged to about 5%, except beside narrow peaks and in dips. Those at the Fermi level are averaged over about 0.1 eV, so beside a steep edge they take in its tail.", "The rest of the states lies in shells that aren't named, such as most elements' outer s, or in no orbital, as between the atoms.", "These states are calculated without spin–orbit coupling, which would split In 5p."], "caution": "The crystal's structure or ground state is in some doubt; see the notes after the results.", "values": {"filled_shells": {"In 5s": {"electrons_per_atom": 0.9, "centre_eV": -5.79, "lower_mark_eV": -12.5, "upper_mark_eV": -3.4}, "In 5p": {"electrons_per_atom": 1.5, "centre_eV": null, "lower_mark_eV": null, "upper_mark_eV": -1.4}, "S 3p": {"electrons_per_atom": 4.6, "centre_eV": -1.97, "lower_mark_eV": -4.8, "upper_mark_eV": -0.3}}, "states_at_the_fermi_level_per_eV_per_atom": 0.53, "mean_states_per_eV_per_atom_in_ranges_from_the_fermi_level": {"−1.5 to 0 eV": 0.91, "−0.3 to 0 eV": 0.86, "0 to 0.3 eV": 0.25, "0 to 1.5 eV": 0.051}, "shares_at_the_fermi_level_percent": {"S 3p": 96, "In 5p": 1, "the rest": 3}, "states_at_the_fermi_level_per_eV_per_atom_of_its_element": {"In 5s": 0.001, "In 5p": 0.012, "S 3p": 0.84}}, "structure": {"cell": {"a": 10.748}, "sites": [["In", "4a", 0, 0, 0], ["In", "16e", 0.3821, 0.3821, 0.3821], ["S", "16e", 0.1341, 0.1341, 0.1341], ["S", "16e", 0.6221, 0.6221, 0.6221]], "relaxed_in": "r²SCAN", "starting_structure": "a calculated one from the Alexandria database"}, "ground_state": {"method": "r²SCAN", "program": "our DFT code", "energy_above_hull_meV_per_atom": 94, "magnetic_order": "ferromagnetic"}, "notes_on_the_results": {"notes": ["Part of In 5p lies far down, among the s bands, which pull its lower mark down to −12.6 eV, and can pull its centre too, which comes out at −5.68 eV, so neither is given as a value.", "Within 1.5 eV of the Fermi level the density of states, per eV and atom and averaged over about 0.1 eV, is highest (1.33) at −0.40 eV. It stays above half of that from −1.48 to −0.12 eV. Unaveraged, it is under 0.002, as in a gap or a very light band, from about +0.12 to +1.27 eV.", "The remaining notes are on the crystal's structure and ground state.", "DFT often gives a metal weak moments that the real one lacks, so this one's may not be real."]}, "run_times": {"this_property": ["Our DFT code, r²SCAN single point with density of states (13 atoms, 6×6×6 k-mesh, 11×11×11 k-mesh for the density of states, spin-polarised): 41 s on 16 vCPUs (AMD EPYC)."]}}